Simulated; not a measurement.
{"formula": "RbHgF3", "space_group": "Pm-3m", "property": "Seebeck coefficient against doping and temperature", "of": {"carriers": "electrons"}, "method": {"name": "Boltzmann equation at a constant relaxation time, on r²SCAN's bands with spin–orbit coupling", "program": "The DFT code and BoltzTraP2 26.3.1", "known_error": "In our only tests with gaps over 1 eV in r²SCAN, on three oxides and TiCoSb, whose gaps reach 2.2 eV, it fell short of all 14 measured coefficients, typically by a third."}, "notes": ["BoltzTraP2 interpolated the bands from 172 k-points that symmetry leaves distinct, and misses further points near the edges by about 1 meV.", "Each mass is that of one parabolic band with as many electrons and the same conductivity or Seebeck coefficient. Those are of the electrons alone, and count the undoped crystal's own among them.", "While one sign of carrier conducts, the coefficient depends on how the relaxation time changes with energy, and not on its length. The second set of values has scattering in proportion to the density of states, which in doped crystals missed measurements by more, nearly always falling short, and sometimes had the wrong sign.", "The highest power factor is sought among the dopings of 10¹⁷ to 10²¹ per cm³ that give the coefficient the carriers' own sign, and leave the Fermi level within 0.5 eV of the gap.", "Doping only moves the Fermi level in the static crystal's bands, which is crude at 10²¹ per cm³. Phonon drag and polarons are left out, and whether the crystal can be so doped or so heated isn't calculated.", "The remaining notes are on the crystal's structure and ground state.", "A real form can lie above another if it is made at high pressure or temperature. DFT can also misrank two forms, as r²SCAN puts rutile above anatase, and hcp Co above bcc.", "The gap of a halide in r²SCAN is typically 25 to 35% too narrow, by our tests.", "With spin–orbit coupling a gap in r²SCAN is usually too narrow, so it needn't be nearer the real one than the gap without."], "caution": "Some of these results are doubtful; see the notes after them.", "values": {"net_doping_per_cm3": [1e+18, 1e+19, 1e+20, 1e+21], "seebeck_coefficient_microvolt_per_K": {"300 K": [-366, -180, -52, null], "600 K": [-456, -262, -98, null], "900 K": [-465, -313, -136, null]}, "seebeck_coefficient_with_scattering_by_density_of_states_microvolt_per_K": {"300 K": [-318, -140, -33, null], "600 K": [-409, -217, -67, null], "900 K": [-454, -266, -98, null]}, "conductivity_over_relaxation_time_1e18_per_ohm_m_s": {"300 K": [0.075, 0.75, 7.2, null], "600 K": [0.074, 0.73, 7.1, null], "900 K": [0.079, 0.72, 7.0, null]}, "undoped_seebeck_coefficient_microvolt_per_K": {"600 K": -287, "900 K": -181}, "undoped_seebeck_coefficient_with_scattering_by_density_of_states_microvolt_per_K": {"600 K": -818, "900 K": -548}, "undoped_conductivity_over_relaxation_time_1e18_per_ohm_m_s": {"600 K": 0.00065, "900 K": 0.028}, "undoped_carriers_of_each_sign_per_cm3": {"600 K": 6200000000000000.0, "900 K": 2.7e+17}, "fermi_level_above_the_conduction_band_bottom_eV": {"300 K": [-0.04, 0.03, 0.2, null], "600 K": [-0.14, -0.01, 0.19, null], "900 K": [-0.26, -0.08, 0.17, null]}, "conductivity_mass_in_electron_masses": {"300 K": [0.38, 0.38, 0.39, null], "600 K": [0.38, 0.38, 0.4, null], "900 K": [0.39, 0.39, 0.4, null]}, "seebeck_mass_in_electron_masses": {"300 K": [0.37, 0.37, 0.38, null], "600 K": [0.37, 0.37, 0.38, null], "900 K": [0.38, 0.38, 0.38, null]}, "highest_power_factor_over_relaxation_time_1e10_W_per_m_K2_s": {"300 K": 2.6, "600 K": 7.1, "900 K": 13}, "doping_at_that_power_factor_per_cm3": {"300 K": 2e+19, "600 K": 6e+19, "900 K": 1e+20}, "seebeck_coefficient_at_that_power_factor_microvolt_per_K": {"300 K": -129, "600 K": -132, "900 K": -133}, "gap_of_these_bands_eV": 1.01}, "structure": {"cell": {"a": 4.539}, "sites": [["Rb", "1a", 0, 0, 0], ["Hg", "1b", 0.5, 0.5, 0.5], ["F", "3c", 0, 0.5, 0.5]], "relaxed_in": "r²SCAN", "starting_structure": "a measured one from the Crystallography Open Database"}, "ground_state": {"method": "r²SCAN", "program": "dft", "energy_above_hull_meV_per_atom": 11, "magnetic_order": "none"}, "notes_on_the_results": {"notes": ["The undoped crystal's own electrons and holes change the coefficient by 10 μV/K or more up to 10¹⁸ per cm³ at 900 K, and the second set's often at heavier doping and lower temperature too. Those values hang on the gap, and on giving electrons and holes the same relaxation time. r²SCAN usually makes a gap too narrow. HSE06 gives these bands a gap of 2.21 eV.", "The bands have a gap of 1.01 eV, against a gap of 1.13 eV without spin–orbit coupling.", "Within 0.3 eV of their bottom, the conduction bands have minima at Γ (one valley).", "The undoped values hang on the gap, and the coefficient above all on the assumption that electrons and holes have the same relaxation time. At 600 K they hold only for a perfect crystal, since a real one's defects can outnumber so few carriers. At 600 K the coefficient can be tens of μV/K off, since the sums count no state over 18 kT from the Fermi level. At 300 K the gap is too wide for the sums to give them.", "A null Seebeck coefficient at one doping is where the Fermi level would lie over 0.5 eV beyond the gap, which wasn't calculated.", "The remaining notes are on the crystal's structure and ground state.", "The crystal lies 11 meV per atom above another structure of this formula, one built by analogy with a form of KCdF₃, in space group Pnma."]}, "run_times": {"this_property": ["r²SCAN+SOC single point with band energies (5 atoms, 5×5×5 k-mesh, bands at 28 k-points): 6 s on 4 vCPUs (AMD EPYC).", "r²SCAN+SOC single point with band energies, 2 runs (5 atoms, 5×5×5 k-mesh): 6 s (bands at 88 k-points) and 8 s (bands at 96 k-points) on 16 vCPUs (AMD EPYC).", "BoltzTraP2, band interpolation and Boltzmann transport (5 atoms, 3 bands, 172 irreducible k-points): 6 s on 4 vCPUs (Intel Xeon).", "BoltzTraP2, band interpolation and search for valleys (5 atoms, 3 bands, 172 irreducible k-points): 3 s on 4 vCPUs (Intel Xeon).", "Together these used 4.7 vCPU-minutes."]}}